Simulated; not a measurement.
{"formula": "Ba6Ca3Mg", "space_group": "P2_1/m", "property": "magnetic ground state among collinear orders", "method": {"name": "r²SCAN", "program": "dft", "known_error": "On metals with no moment on V to Ni or in an f shell in our tests, it told rightly whether a magnet has a net moment or is an antiferromagnet in 4 of 7, gave moments to 7 of 18 that have no magnetic order, and made weak magnets' moments several times too large. Its competing phases and elements may have used any of our builds. Put on one zero, their energies agreed within 0.13 meV per atom in nine of ten, but about one magnetic run in fifty ended in another state."}, "notes": ["The moments are spins alone, and a site's is that within a sphere whose radius is about 0.4 of its atom's shortest bond.", "A label such as Ba6 counts that element's sites, in the structure's order."], "caution": "Some of these results are doubtful; see the notes after them.", "structure": {"cell": {"a": 11.35, "b": 6.812, "c": 15.023, "beta": 111.53}, "sites": [["Ba", "2e", 0.0255, 0.25, 0.4216], ["Ba", "2e", 0.2676, 0.25, 0.0085], ["Ba", "2e", 0.3458, 0.25, 0.3335], ["Ba", "2e", 0.417, 0.25, 0.6425], ["Ba", "2e", 0.6422, 0.25, 0.191], ["Ba", "2e", 0.8269, 0.25, 0.8389], ["Ca", "2e", 0.1024, 0.25, 0.7245], ["Ca", "2e", 0.733, 0.25, 0.5303], ["Ca", "2e", 0.9616, 0.25, 0.1285], ["Mg", "2e", 0.5399, 0.25, 0.9143]], "relaxed_in": "r²SCAN", "starting_structure": "a calculated one from the Alexandria database"}, "values": {"magnetic_order": "ferrimagnetic", "kind_of_order_is_decided_in_this_method": true, "net_moment_μB_per_formula_unit": 0.28, "magnetisation_T": 0.006, "site_moments_μB": {"Ba6": 0.04, "Ca1": -0.05, "Ca2": -0.06}, "spin_polarisation_at_fermi_level_percent": -10, "list_of_orders": [{"order": "weak moments", "energy_meV_per_magnetic_atom": 0}, {"order": "no moments", "energy_meV_per_magnetic_atom": 154}]}, "ground_state": {"method": "r²SCAN", "program": "dft", "energy_above_hull_meV_per_atom": 12}, "notes_on_the_results": {"notes": ["By their coarse meshes of k-points, the list's energies can be several meV off.", "The polarisation is averaged over about 0.1 eV, and is negative since it favours the minority spin.", "Spins are opposed in all of the Ba6–Ca1 pairs at 4.08 Å and in none of the Ca1–Ca2 pairs at 4.14 Å. DFT often gives a metal weak moments that the real one lacks, so this one's may not be real.", "This is the lowest state found from two collinear starts. The list's distances and energies, per magnetic atom, are from rougher runs with fewer k-points, on the structure relaxed from parallel spins. With the two compared states relaxed and with the full k-points, the best other state whose large spins aren't parallel, which has no moments, lies 149 meV per magnetic atom higher. The atoms that count as magnetic here are 1/6 of the Ba and 2/3 of the Ca."]}}